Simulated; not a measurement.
{"formula": "SrCaHfSnO6", "space_group": "F-43m", "property": "Bader charges", "method": {"name": "r²SCAN, with Bader's analysis of the density", "program": "our DFT code", "known_error": "In our tests on over 100 crystals, our DFT code's and VASP's mean charges of an element differed by 0.01 e in the median, and by about 0.3 e at most, in perchlorates, where our DFT code's match a calculation with all the electrons."}, "notes": ["A Bader charge is not an oxidation state: in a salt it's usually smaller, and in an alloy it also counts how the atoms share the space.", "Our own script averages the atoms' charges, and gives any maximum of the density on a bond between two like atoms of a non-metal or metalloid to those atoms.", "The values leave out spin–orbit coupling.", "The remaining notes are on the crystal's structure and ground state.", "The gap in r²SCAN is typically 20 to 30% too narrow, by our tests."], "values": {"mean_charges_e": {"Sr": 1.64, "Ca": 1.66, "Hf": 2.69, "Sn": 2.62, "O": -1.44}, "mean_basin_volumes_Å3": {"Sr": 16.8, "Ca": 13.7, "Hf": 9.4, "Sn": 9.1, "O": 14.3}}, "structure": {"cell": {"a": 8.136}, "sites": [["Sr", "4a", 0, 0, 0], ["Ca", "4b", 0.5, 0.5, 0.5], ["Hf", "4c", 0.25, 0.25, 0.25], ["Sn", "4d", 0.75, 0.75, 0.75], ["O", "24g", 0.5012, 0.25, 0.25]], "relaxed_in": "r²SCAN", "starting_structure": "a calculated one from the Alexandria database"}, "ground_state": {"method": "r²SCAN", "program": "our DFT code", "energy_above_hull_meV_per_atom": 96, "magnetic_order": "none"}, "run_times": {"this_property": ["Our DFT code, r²SCAN single point with Bader charges (10 atoms, 7×7×7 k-mesh): 13 s on 4 vCPUs (AMD EPYC)."]}}